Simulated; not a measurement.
{"formula": "Ga2O3", "space_group": "C2/m", "property": "point defect", "of": {"defect": "interstitial K"}, "method": {"name": "HSE06 supercell at one k-point, with the atoms relaxed from where r²SCAN left them after a search in PBEsol, and corrected for its size, with r²SCAN's changes of energy in a larger supercell of 160 atoms", "program": "VASP 6.6.1, with our DFT code for the band gap and the permittivities, and pydefect 0.10.1 for the correction", "known_error": "This sort of defect wasn't checked systematically, but donors' levels deeper than 0.1 eV were 0.3 eV from measured ones on average, and anion vacancies' 0.5 eV; those tests had no larger supercell and no relaxation in the hybrid. This method failed a later check on impurities of many sorts, though it would have passed without the cases in Ge. It missed 11 of 52 measured levels, and we allowed at most a fifth. With each missed one put at a band edge, it was off by 17% of the gap on average, and a guess of mid-gap by 24%. That leaves out 54 more, which it hadn't settled or hadn't been run for. Of the 33 in hosts other than Ge it missed 2, and was off by 9%, against that guess's 24%."}, "notes": ["Charges from +1 to −1 were calculated, in a supercell of 80 atoms whose images lie 9.5 Å apart. There, at one mean-value k-point, away from Γ, VASP relaxed 21 defect structures with PBEsol, and then, with r²SCAN, the best at each charge that the defect held. A relaxation stops, often at its first step in the second functional, once it is predicted to gain under 4 meV more in the first or 8 meV in the second, and that gain is counted. One that runs out of steps may have up to 50 meV left. The size correction (after Kumagai and Oba) uses a static permittivity of 10.0 to 12.4 by axis.", "Only its likeliest places were calculated, so a lower one may have been missed. Only the nearest neighbours are listed, so longer bonds may be left out.", "The remaining notes are on the crystal's structure and ground state.", "The gap in r²SCAN is typically 20 to 30% too narrow, by our tests."], "caution": "Some of these results are doubtful; see the notes after them.", "structure": {"cell": {"a": 12.255, "b": 3.039, "c": 5.808, "beta": 103.81}, "sites": [["Ga", "4i", 0.0905, 0, 0.2948], ["Ga", "4i", 0.3413, 0, 0.1855], ["O", "4i", 0.1642, 0, 0.6092], ["O", "4i", 0.1733, 0, 0.0635], ["O", "4i", 0.4963, 0, 0.7562]], "relaxed_in": "r²SCAN", "starting_structure": "a measured one from the Crystallography Open Database"}, "values": {"host_band_gap_eV": 4.21, "stable_charges": [1, 0], "transition_levels": [{"charges": "+1/0", "above_valence_band_eV": 4.18, "below_conduction_band_eV": 0.03, "kind": "shallow donor"}]}, "ground_state": {"method": "r²SCAN", "program": "our DFT code", "energy_above_hull_meV_per_atom": 0, "magnetic_order": "none"}, "notes_on_the_results": {"notes": ["VASP then relaxed the perfect cell and two of the defect's structures in HSE06, on the same lattice. The perfect cell's atoms moved by up to 0.01 Å, which gained 0.03 eV, and the defect's structures were given the same moves beforehand. The valence-band top is the perfect cell's highest level, moved by r²SCAN's step from its k-point to the true top. The gap of 4.21 eV is HSE06's by our DFT code on r²SCAN's structure, plus the 0.03 eV by which relaxing widened it at the cell's k-point.", "With r²SCAN, VASP also relaxed the states that are stable or nearly so in a larger supercell, of 160 atoms whose images lie 12.2 Å apart, and corrected them likewise. That changed their energies by +0.27 eV at +1. HSE06 wasn't run in that cell, and its energies at those charges are given the same changes.", "As the Fermi level rises through the gap, the defect's charge goes from +1 to 0. (+1/0) is shallow: no deeper state of its electron was found, and a hydrogen-like model with a calculated band mass of 0.26 free-electron masses binds it by roughly 0.03 eV. No negative state was found to be stable in the gap.", "Counting from the valence-band top, the study from r²SCAN's energies, in HSE06's gap of 4.18 eV on r²SCAN's structure, has (+1/0) shallow, about 0.03 eV from the conduction-band bottom by a hydrogen-like model.", "At a charge of +1, it has 4 O at 2.22 to 2.41 Å, and one Ga atom has moved 1.4 Å away from it.", "In HSE06 some of the charge is in a band at a charge of 0, so that state is left out.", "The defect's own relaxation in HSE06 gained 0.07 eV at +1.", "These further numbers aren't settled. A state at a charge of 0 isn't counted, since some of the charge is in a band. If it is counted, then by HSE06's own states, at +1 and 0, (+1/0) lies 0.35 eV inside the conduction band. The energy of so spread an electron depends on the cell. At its one k-point, the perfect crystal's lowest empty level lies 0.88 eV above the conduction-band bottom, and the electron gains up to 0.16 eV by exchange with itself.", "A shallow level's depth isn't the hybrid's own, since the model takes its mass and permittivity from the study in r²SCAN. HSE06 often makes so wide a gap too narrow, by a few tenths of an eV or, in the widest, by over 2 eV, so levels may lie further from one edge or both than is given, and one just inside the true gap may be missed.", "The functionals r²SCAN, HSE06 and DD-RSH-CAM agree that this defect can turn positive (a donor level), and that it is stable at a charge of +1 and 0. A level counts here however deep it is, and needn't dope the crystal. The one level that can be compared is (+1/0): r²SCAN, HSE06 and DD-RSH-CAM make it shallow by the same hydrogen-like model, and differ by under 1% of the gap. These results aren't independent: each hybrid starts from r²SCAN's structures and spins and tries no other charge, and r²SCAN takes HSE06's band edges.", "Across a series of dopants between the atoms in this crystal, r²SCAN, HSE06 and DD-RSH-CAM mostly agree on the trend of the levels that all three give as values. Among 9 dopants, 30 pairs of those levels have the same charges and lie at least 5% of the gap apart in some functional, and all three put 28 of these pairs in the same order. That leaves out any level that one of them doesn't settle, on which they may agree less. On whether a dopant can turn positive, negative, both or neither anywhere in the gap, they agree for 9 of the 9 whose stable charges all three give."]}, "run_times": {"this_property": ["Our DFT code, r²SCAN single point (10 atoms, 96 k-points): 14 s on 4 vCPUs (Intel Xeon).", "Our DFT code, HSE06 single point with band energies (10 atoms, 72 k-points, bands at 5 k-points): 32 s on 16 vCPUs (Intel Xeon).", "Our DFT code, r²SCAN single point with band energies (10 atoms, 200 k-points, bands at 4 k-points): 5 s on 4 vCPUs (Intel Xeon).", "Our DFT code, r²SCAN DFPT Γ-point phonons, permittivity and Born charges with their ground state (10 atoms, 96 k-points, further k-points of its own for the field's response): 20 s on 16 vCPUs (Intel Xeon).", "pydefect, finite-size charge corrections, 22 runs: 2 to 4 s each on 4 vCPUs (AMD EPYC), summing to 61 s.", "Its runs, timed or not, include those on the perfect crystal, and the semilocal search for the defect's structures."]}}